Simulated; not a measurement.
{"film": "amorphous In–Ga–Zn oxide (In:Ga:Zn = 1:4:1)", "defect": "one added H", "method": "Plane-wave PAW DFT in VASP 6.6.1, with the potentials In_d, Ga_d_GW, Zn, O and H, at 450 eV, in a periodic amorphous cell of about 72 metal atoms, made self-consistent at the one k-point (¼, ¼, ¼). Each run begins with a rough one in PBEsol, which in a charged cell gives a BRMIX warning, as it starts from neutral atoms. Every run is a single point at a structure that r²SCAN relaxed in our DFT code, in a cell that a learned potential had quenched. A defect's structure is a minimum from a search about one site. It needn't be the lowest there, nor its charge the stable one. The cell has one defect for about 100 O, and a uniform background cancels any charge. Its O are matched to the perfect film's by the least movement, which also names any vacant site, and a distance from the defect is from the nearest of that site and its H. r²SCAN and LAK are meta-GGAs, and HSE06 is a screened hybrid. A quadrupole coupling, as NMR sees it, is C_Q = eQV_zz/h, where V_zz is the largest principal value in size of the electric field gradient at the nucleus, with the atoms at rest and no spin. η is that tensor's asymmetry, from 0 to 1, and near 1 the sign of C_Q means little. Q is 2.85783 for ²H, −25.58 for ¹⁷O, 772 for ¹¹⁵In, 107 for ⁷¹Ga and 122 for ⁶⁷Zn, in mb (Pyykkö, Mol. Phys. 116, 1328, 2018), the last good to 8%. The cores are frozen, so their polarisation is left out. The atoms described are any H, any hydroxyl's O, the nearest metal to any H on metal and, where electrons are trapped, the nearby metal or pair of metals whose spheres gain most s electrons in r²SCAN. Beside an H, those must also match the metals that hold the electrons in our DFT code. If that leaves no O or no metal, the most changed one is added, which is that within 4 Å whose 1s level the defect moves most, up or down. In, Ga and Zn count as bonded to O within 2.65, 2.35 and 2.5 Å, and to H within 2.45, 2.2 and 2.25, and H to O within 1.3.", "film's_making": "The film is modelled by 8 cubic, periodic and stoichiometric cells of 174 atoms, with no surface and no hydrogen of their own. A learned potential cooled each from a melt, at 10 K/ps from 1,900 to 700 K, at no pressure. r²SCAN relaxed the cells to zero pressure, though a cube keeps a shear stress of about 1 GPa, and aged them: it put a vacancy (neutral, and +2) or a proton at each O, or a hydride beside each metal atom, relaxed, undid that and relaxed again, and kept any form that was over 0.04 eV lower with no O–O or metal–metal bond. A wider search can still find lower ones. A sputtered or ALD film isn't made so, and its structure may differ.", "known_errors": "Against PySCF's r²SCAN with all electrons in 11 small molecules, the gradients at In, Ga and Zn were on average 10 to 12% too small with the usual potentials, and 2 to 4% with semicore ones, which free the next s and p shells. With either they were about 4% too small at O, and 3% too large at H. In four cells of amorphous InGaZnO₄, semicore potentials raised In's by 10%, Ga's by 9% and Zn's by 4%. No value here is corrected for that. In five defects' cells with the usual potentials, a cutoff of 600 eV or four k-points moved an element's in r²SCAN by under 1% on average. No larger cell was tried, and no second code has repeated a film.", "lab_check": "Against seven measured couplings of Zn, Ga and O in crystalline oxides and hydroxides, r²SCAN's median miss was 20%, which misses our bar of 15%, LAK's 20% and HSE06's 18%. r²SCAN's were 20 to 26% too small at three Ga, 43% at the one Zn, and up to 17% too large at three O. With semicore potentials, which we tried afterwards, its median miss was 18%. We found none at In or H, or in a film.", "series": "Quadrupole couplings: added H atoms in amorphous In–Ga–Zn oxide (In:Ga:Zn = 1:4:1)", "cell": {"name": "cell 8, site 82", "atoms_with_no_defect": "In12 Ga48 Zn12 O102", "side_Å": 12.8, "film's_density_g/cm³": 5.53}, "charge": "−1", "hydrogen_is": "a hydroxyl", "atoms_within_4_Å_of_the_defect_or_described_below,_by_their_numbers_in_this_cell,_xyz_in_Å": "H 174: 0.00 0.00 0.00; O 106: -0.67 -0.22 -0.69; O 93: 1.14 -0.19 1.51; Ga 25: 0.71 -1.95 1.16; Ga 26: -2.00 1.34 -0.62; Ga 46: -2.07 -1.56 -0.08; O 82: 1.40 2.32 0.19; O 137: 1.42 -2.42 -0.46; O 76: -1.14 -2.24 1.45; O 173: -2.80 0.10 0.74; O 84: -0.87 1.98 -2.08; Ga 33: -0.03 2.71 1.37; In 2: -0.12 0.13 -3.09; Zn 69: 2.63 -1.21 -1.49; O 136: -1.72 2.69 0.64; O 90: -1.11 1.20 2.85; O 108: 2.03 0.42 -2.55; Ga 16: 2.34 1.90 -1.44; O 121: 3.42 0.20 -0.25; Ga 37: 0.56 0.43 3.39; Ga 35: 3.04 -0.06 1.83; O 111: -1.41 -3.09 -1.04; O 166: -2.06 -0.56 -2.93; Zn 66: 0.21 -3.12 -2.01; Ga 38: -2.87 0.69 2.49; O 75: 0.62 -1.88 -3.34; O 128: 1.06 2.45 2.84; In 6: -0.48 -0.07 -5.92", "about_this_form": ["Its H is bonded as at charge +1, and metals nearby trap the two further electrons. Except in Ga-rich films with no In, such forms nearly always lie over their site's form at +1 in HSE06, even with the Fermi level at the conduction edge."], "nuclei": [{"nucleus": "²H of atom 174", "is": "a hydroxyl's H", "neighbours_(and_how_many_O_each_metal_has)": "nearest O at 0.983 and 1.90 Å; its O has Ga at 2.03 Å (5 O), Ga at 2.06 Å (5 O), In at 2.49 Å (5 O)", "C_Q_MHz": {"r²SCAN": 0.237, "LAK": 0.236, "HSE06": 0.238}, "η": {"r²SCAN": 0.06, "LAK": 0.06, "HSE06": 0.06}}, {"nucleus": "¹⁷O of atom 106", "is": "a hydroxyl's O", "neighbours_(and_how_many_O_each_metal_has)": "Ga at 2.03 Å (5 O), Ga at 2.06 Å (5 O), In at 2.49 Å (5 O); H at 0.983 Å", "from_the_defect_Å": 0.98, "in_the_perfect_film": "Ga at 1.87 Å (5 O), Ga at 1.92 Å (5 O), In at 2.10 Å (5 O)", "moved_from_there_Å": 0.4, "in_the_perfect_film_in_r²SCAN": {"C_Q_MHz": 3.29, "η": 0.69}, "C_Q_MHz": {"r²SCAN": -5.76, "LAK": -6.01, "HSE06": -5.78}, "η": {"r²SCAN": 0.29, "LAK": 0.25, "HSE06": 0.3}}, {"nucleus": "¹¹⁵In of atom 6", "is": "a metal with a share of the trapped electrons", "neighbours": "O at 2.14, 2.21 and 2.22 Å; nearest metal In at 2.86 Å", "from_the_defect_Å": 5.94, "in_the_perfect_film": "O at 2.05, 2.07, 2.10 and 2.11 Å; nearest metal Ga at 3.27 Å", "moved_from_there_Å": 0.48, "s_electrons_gained_in_r²SCAN": 0.21, "in_the_perfect_film_in_r²SCAN": {"C_Q_MHz": 221, "η": 0.71}, "C_Q_MHz": {"r²SCAN": -271, "LAK": -284, "HSE06": -284}, "η": {"r²SCAN": 0.43, "LAK": 0.39, "HSE06": 0.41}}], "other_atoms_within_4_Å": {"columns": "the atom (and its neighbours), its distance from the defect in Å, C_Q in MHz in the perfect film in r²SCAN, the same here in r²SCAN, LAK and HSE06, and η here in r²SCAN", "rows": ["O 93 (Ga3) 1.90 4.95 4.15 3.96 4.24 0.30", "Ga 25 (4 O) 2.37 11.8 8.9 9.0 9.3 0.14", "Ga 26 (5 O) 2.49 -13.3 14.4 14.5 14.8 0.70", "Ga 46 (5 O) 2.59 -17.3 27.6 27.7 28.3 0.44", "O 82 (Ga3) 2.72 6.03 6.12 5.84 6.29 0.24", "O 137 (GaZn3) 2.85 -3.37 -3.59 -3.40 -3.75 0.74", "O 76 (Ga3) 2.90 5.33 4.97 4.71 5.14 0.48", "O 173 (Ga3Zn) 2.90 -2.86 3.76 3.61 3.85 0.85", "O 84 (InGa2) 3.00 5.50 5.29 5.00 5.46 0.47", "Ga 33 (4 O) 3.04 24.1 -31.6 -32.0 -33.0 0.41", "In 2 (5 O) 3.10 120 -137 -129 -142 0.90", "Zn 69 (4 O) 3.25 -21.4 -17.1 -17.5 -17.8 0.25", "O 136 (Ga3) 3.25 6.70 6.60 6.29 6.76 0.23", "O 90 (Ga2Zn) 3.29 5.34 -3.57 -3.40 -3.74 0.47", "O 108 (In2GaZn) 3.29 2.04 -1.91 -1.87 2.01 0.93", "Ga 16 (5 O, was 6 O) 3.35 26.1 22.7 22.8 23.3 0.78", "O 121 (Ga3Zn, was Ga2Zn) 3.43 3.74 -2.32 -2.27 -2.41 0.28", "Ga 37 (6 O) 3.46 -26.1 -24.0 -24.4 -24.8 0.35", "Ga 35 (5 O, was 4 O) 3.55 20.3 14.7 15.0 15.3 0.17", "O 111 (Ga2Zn) 3.56 4.29 4.68 4.48 4.79 0.44", "O 166 (InGaZn, was In2Ga) 3.62 6.55 4.94 4.64 5.10 0.15", "Zn 66 (4 O) 3.72 23.9 25.9 26.4 26.5 0.78", "Ga 38 (4 O) 3.86 12.0 6.7 6.7 6.9 0.10", "O 75 (InGaZn) 3.89 5.22 4.86 4.53 5.04 0.35", "O 128 (Ga3) 3.90 5.12 4.17 3.96 4.32 0.68"]}, "run_times": ["r²SCAN ground state, with core levels and field gradients, in VASP, 2 runs (174 to 175 atoms): 638 to 799 s each on 16 vCPUs (AMD EPYC, Intel Xeon).", "LAK ground state, with core levels and field gradients, in VASP (175 atoms): 1,130 s on 16 vCPUs (AMD EPYC).", "HSE06 ground state, with core levels and field gradients, in VASP (175 atoms): 3,125 s on 16 vCPUs (Intel Xeon)."]}